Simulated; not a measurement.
{"formula": "CePt2AlSi", "space_group": "P4/nmm", "property": "electric field gradients and quadrupole couplings", "method": {"name": "r²SCAN", "program": "dft", "known_error": "In our tests on 74 crystals, none a known magnet or with a U, 83 quadrupole couplings lay typically 10% from the measured ones, but small ones can be far off, and in four salts with nearly degenerate d orbitals Fe's Mössbauer splittings were mostly 1.6 to 3 times too large."}, "notes": ["Spin–orbit coupling is left out, which can move the gradients at and beside Ce and Pt. In our tests it moved some heavy elements' by next to nothing, and Bi's in Bi₂Se₃ by over half.", "The gradients are those of the magnetic state, whose order, uneven filling of the orbitals or slight distortion can give a site a gradient or an asymmetry that the structure's symmetry forbids.", "The remaining notes are on the crystal's structure and ground state.", "r²SCAN leaves the 4f electron of trivalent Ce at the Fermi level, which can make an insulator a metal. A partly filled 4f shell has several states in r²SCAN, and a calculation can end in one that is up to 0.1 eV per atom above the lowest.", "r²SCAN can give a metal moments that are too large, or that the real one lacks, and can choose the wrong order."], "caution": "Some of these results are doubtful; see the notes after them.", "values": {"sites": null}, "structure": {"origin_choice": 2, "cell": {"a": 4.254, "c": 10.161}, "sites": [["Ce", "2c", 0.25, 0.25, 0.2476], ["Pt", "2a", 0.75, 0.25, 0], ["Pt", "2c", 0.25, 0.25, 0.6391], ["Al", "2b", 0.75, 0.25, 0.5], ["Si", "2c", 0.25, 0.25, 0.8737]], "relaxed_in": "r²SCAN", "starting_structure": "a calculated one from the Open Quantum Materials Database"}, "ground_state": {"method": "r²SCAN", "program": "dft", "energy_above_hull_meV_per_atom": 0, "magnetic_order": "antiferromagnetic"}, "notes_on_the_results": {"notes": ["The gradients are for atoms at rest. Vzz is the tensor's principal value of largest size, in 10²¹ V/m², and η its asymmetry. A site's number counts its element's sites in the structure's order. None is given as a value, since a gradient at Pt didn't settle.", "The gradient at Pt1 didn't settle, since its Vzz of about −1.70 changes by 0.77 on a coarser mesh of k-points.", "The gradient at Pt2 didn't settle, since its Vzz of about −1.52 changes by 0.53 on a coarser mesh of k-points.", "Vzz at other sites: Ce +8.56, Al −0.33, Si −0.91. Vzz at Ce is unsure, since the f shell may be partly filled, and this calculation can't be relied on for which of its orbitals are filled.", "At another element's site that isn't called unsure, a coarser mesh of k-points may change the gradient by up to a quarter, or by 0.04 × 10²¹ V/m² where it is small."]}, "run_times": {"this_property": ["r²SCAN single point with electric field gradients, 2 runs (20 atoms, spin-polarised, 800 eV cutoff): 7.7 min (240 k-points) and 18 min (512 k-points) on 16 vCPUs (Intel Xeon)."]}}